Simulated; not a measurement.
{"formula": "Sr3CoO5", "space_group": "I4/mcm", "property": "band gap and magnetic moments under pressure", "method": {"name": "r²SCAN+U (U = 2.3 eV on Co), from cells of slightly less and more volume with the shape and atoms relaxed, at 0 K", "program": "dft", "known_error": "In our tests of r²SCAN on nine mostly stiff crystals without moments, the gap's dE/d ln V was on average 1.0 eV from the measured one and its dE/dP 7 meV per GPa, though a soft crystal's error per GPa can be many times that, and those tests say nothing of a magnet's slopes."}, "notes": ["The remaining notes are on the crystal's structure and ground state.", "In our tests on oxides, the gap in r²SCAN with a U missed measured ones by 0.5 eV on average, and was about as often too wide as too narrow.", "r²SCAN+U can choose the wrong magnetic order, or give one to a crystal that really has none."], "structure": {"cell": {"a": 6.858, "c": 11.219}, "sites": [["Sr", "4a", 0, 0, 0.25], ["Sr", "8h", 0.1745, 0.6745, 0], ["Co", "4b", 0, 0.5, 0.25], ["O", "4c", 0, 0, 0], ["O", "16l", 0.1441, 0.6441, 0.3486]], "relaxed_in": "r²SCAN+U (U = 2.3 eV on Co)", "starting_structure": "a guess, made by putting other elements into a known structure and scaling its cell"}, "values": {"gap_slope_with_pressure_meV_per_GPa": -12.0, "gap_slope_with_log_volume_eV": 1.05, "least_direct_gap_slope_with_log_volume_eV": 1.21, "log_moment_slope_with_log_volume": 0.07, "hydrostatic_bulk_modulus_GPa": 87.1}, "ground_state": {"method": "r²SCAN+U", "program": "dft", "energy_above_hull_meV_per_atom": 19, "band_gap_eV": 0.96, "magnetic_order": "antiferromagnetic"}, "notes_on_the_results": {"notes": ["With 2% less and more volume (steps of 0.02 in ln V), and the shape and atoms relaxed, in the same magnetic order, the pressure changes by +1.82 and −1.67 GPa, which is a bulk modulus of 87.1 GPa. Each 1% of volume changes a by 0.40% and c by 0.21%.", "The r²SCAN+U gap changes by −23 meV when squeezed and by +19 meV when stretched, so dE/d ln V is 1.05 eV and dE/dP is −12.0 meV per GPa.", "The least direct gap changes by −25 meV when squeezed and by +24 meV when stretched, so its dE/d ln V is 1.21 eV and its dE/dP is −13.9 meV per GPa.", "The integral of the spin density's size, which is 0.56 μB per atom, changes by −0.14% when squeezed and by +0.14% when stretched, so d ln m/d ln V is 0.07."]}, "run_times": {"this_property": ["r²SCAN+U relaxation in a fixed cell, 5 runs (36 atoms, 72 k-points, spin-polarised): from 29 s (1 step) to 42 s (4 steps) on 16 vCPUs (AMD EPYC), summing to 3.0 min.", "r²SCAN+U single point with band energies, 3 runs (36 atoms, 72 k-points, bands at 21 k-points, spin-polarised): 29 to 36 s each on 16 vCPUs (AMD EPYC), summing to 1.7 min.", "Together these used 75 vCPU-minutes."]}}